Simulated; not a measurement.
{"formula": "BaLa2F8", "space_group": "C2/m", "property": "electric field gradients and quadrupole couplings", "method": {"name": "r²SCAN", "program": "dft", "known_error": "In our tests on 74 crystals, 83 quadrupole couplings of various elements lay typically 10% from the measured ones, and within 25% four times in five, though small ones can be far off."}, "notes": ["The gradients are for atoms at rest. Vzz is the tensor's principal value of largest size. A coupling is the size of eQVzz/h, for the isotope's tabulated quadrupole moment Q (Stone, IAEA, INDC(NDS)-0833, 2021). A site's number counts its element's sites in the structure's order.", "The remaining notes are on the crystal's structure and ground state.", "The gap of a halide in r²SCAN is typically 25 to 35% too narrow, by our tests."], "values": {"sites": {"Ba": {"Vzz_1e21_V_per_m2": 6.62, "asymmetry": 0.21, "isotope": "137Ba", "quadrupole_coupling_size_MHz": 37.8, "highest_NQR_line_MHz": 19.0}, "La": {"Vzz_1e21_V_per_m2": 9.52, "asymmetry": 0.23, "Vzz_axis": "at 52° to its shortest bond (to F)", "isotope": "139La", "quadrupole_coupling_size_MHz": 47.4, "highest_NQR_line_MHz": 10.1}, "F1": {"Vzz_1e21_V_per_m2": 1.74, "asymmetry": 0.72}, "F2": {"Vzz_1e21_V_per_m2": -3.15, "asymmetry": 0.17}, "F3": {"Vzz_1e21_V_per_m2": -0.94, "asymmetry": 0.49}}}, "structure": {"cell": {"a": 7.348, "b": 11.025, "c": 4.44, "beta": 101.82}, "sites": [["Ba", "2a", 0, 0, 0], ["La", "4h", 0, 0.323, 0.5], ["F", "4g", 0, 0.2447, 0], ["F", "4i", 0.377, 0, 0.2043], ["F", "8j", 0.1862, 0.1358, 0.5663]], "relaxed_in": "r²SCAN", "starting_structure": "a calculated one, made by putting other elements into a structure from the Materials Project or the Crystallography Open Database and relaxing it with the learned potential PET-OMat"}, "ground_state": {"method": "r²SCAN", "program": "dft", "energy_above_hull_meV_per_atom": 39, "magnetic_order": "none"}, "run_times": {"this_property": ["r²SCAN single point with electric field gradients (11 atoms, 224 k-points): 11 s on 4 vCPUs (AMD EPYC)."]}}